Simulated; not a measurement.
{"reaction": "VOCl3 + HF → VOFCl2 + HCl", "what": "Exchange of Cl in trichlorooxovanadium with HF, in the gas", "about": "Each species is calculated as one uncharged molecule in vacuum, in its lowest form found, whatever its form in a real solid, liquid or vapour. Molecules are chosen to fill series, and some have never been made.", "series": ["Exchange of Cl in VOCl3 with a co-reactant, in the gas"], "method": {"program": "Our DFT code, in Gaussian basis sets, with all electrons and scalar relativity (X2C).", "structures": "Shapes, conformers and spins were searched with the learned potential OrbMol-v2. The lowest few of each spin were then relaxed in PBE0-D3(BJ), which also gave the harmonic vibrations. That used x2c-TZVPPall on C and H, and the energies' basis on other atoms.", "energies": "Single points on those structures, each with a search for lower electronic states, in x2c-TZVPPall (quadruple zeta from K on) with added diffuse functions, and with no counterpoise correction. Open shells are unrestricted, and so is a singlet where that lowers it. Each species has the spin that is lowest in ωB97M-V, which is the main method. ωB97M(2) is a double hybrid.", "CCSD(T)": "On restricted Hartree–Fock orbitals, in x2c-TZVPPall, plus MP2's change on going to x2c-QZVPPall with added diffuse functions. Hf to Hg instead have cc-pwCVTZ-PP and cc-pwCVQZ-PP, with core potentials. The valence is correlated, with any shells just under it, and the rest is frozen. It isn't extrapolated to a complete basis.", "ωB97M-V in PySCF": "A repeat in a second code, PySCF, on the same structures, in def2-TZVPPD, which has core potentials beyond Kr and otherwise no relativity.", "thermal_terms": "An ideal gas at 1 bar, of rigid rotors with PBE0-D3(BJ)'s unscaled harmonic vibrations. The entropy of modes under about 100 cm⁻¹ is damped by Grimme's formula. Only one conformer counts, so entropies and free energies of floppy molecules are rough. All the methods share these terms, and the spin–orbit shift.", "charges_and_bond_orders": "Intrinsic charges and spin populations come from our DFT code's own form of intrinsic atomic orbitals, and bond orders are Wiberg–Mayer indices in similar orbitals.", "spin_orbit_coupling": "Only degenerate radicals' first-order lowering is counted, from their PBE0 orbitals, or for a free atom from our DFT code's built-in PBE atom."}, "check_against_measurements": "This reaction counts as unchecked, as the check had too few cases like it. On 30 measured exchange enthalpies (nearly all the mean, per ligand, of replacing all of a centre's halides, methyls or hydrides with HF or water), ωB97M-V is off by a mean of 5 kJ/mol (11%), and passes the marks that were set beforehand.", "check_of_the_search": "Of 139 random reactions that were searched again, with 2.5 times the effort and other random starts, 0 of 263 species and 2 of 32 saddles came out over 4 kJ/mol lower. The largest fall in a barrier was 41 kJ/mol (13%). The reaction enthalpies moved by a mean of 0.1 kJ/mol (0.04%). That leaves out 1 whose repeat hadn't ended.", "products_less_reactants": {"enthalpy_at_298_K_kJ_per_mol": {"ωB97M-V": -13.9, "PBE0-D3(BJ)": -6.0, "r²SCAN-D4": -14.2, "ωB97M(2)": -1.7, "CCSD(T)": -2.9, "ωB97M-V in PySCF": -12.2}, "agreement": "The 6 values leave its sign open, as at least one is within 4 kJ/mol of zero. They span 12 kJ/mol, or 89% of ωB97M-V's.", "its_parts_kJ_per_mol": {"ωB97M-V electronic energy": -8.7, "spin–orbit shift": 0.0, "PBE0-D3(BJ) zero-point energy": -4.3, "heating to 298 K": -0.9}, "PBE0-D3(BJ)_entropy_at_298_K_J_per_mol_K": 11, "ωB97M-V_Gibbs_energy_at_1_bar_kJ_per_mol": {"298 K": -17, "500 K": -20, "700 K": -22}, "D3(BJ)_dispersion's_part_of_PBE0's_value_kJ_per_mol": 4.0}, "barrier": {"path": "One step, in the reactant's spin, in which one molecule of the co-reactant binds to the centre, and passes a hydrogen to the leaving ligand's donor atom. No other mechanism was searched, and one may be faster. Any complex of the two reactants isn't calculated here. Where a Lewis acid meets a base such as NH3 or H2O, the barrier from their complex can be higher by 100 kJ/mol or more.", "search": "It's the lowest found in 16 tries with the learned potential OrbMol-v2, refined in PBE0-D3(BJ). It was followed downhill to both sides in PBE0-D3(BJ) too.", "check_against_measurements": "This kind of step is unchecked, as the check had no such case. A check on 9 measured activation energies (of β-hydride elimination from alkyls of B, Al and Ga, and of the decay of SiH4, Si2H6 and GeH4) missed its marks, as only 5 gave a saddle in PBE0. With ωB97M-V added for such saddles, 9 of the same cases give one, and ωB97M-V is off by a mean of 10 kJ/mol (6.3%), and most on Si2H6, whose saddle lies under its products. Its changes between like molecules are 83% off, and too few are clear for a verdict.", "from_the_separate_reactants_to_the_saddle_without_tunnelling": {"enthalpy_at_298_K_kJ_per_mol": {"ωB97M-V": 45.5, "PBE0-D3(BJ)": 43.2, "r²SCAN-D4": 29.8, "ωB97M(2)": 45.3, "CCSD(T)": 51.5, "ωB97M-V in PySCF": 45.3}, "agreement": "The 6 values agree on its sign. They span 22 kJ/mol, or 48% of ωB97M-V's.", "its_parts_kJ_per_mol": {"ωB97M-V electronic energy": 54.9, "spin–orbit shift": 0.0, "PBE0-D3(BJ) zero-point energy": -4.2, "heating to 298 K": -5.2}, "PBE0-D3(BJ)_entropy_at_298_K_J_per_mol_K": -135, "ωB97M-V_Gibbs_energy_at_1_bar_kJ_per_mol": {"298 K": 86, "500 K": 114, "700 K": 142}, "D3(BJ)_dispersion's_part_of_PBE0's_value_kJ_per_mol": -4.9}, "saddle_in_PBE0-D3(BJ)": {"imaginary_wavenumber_cm⁻¹": 540, "breaking": [{"bond": "F–H", "length_Å": 1.25, "order": 0.28}, {"bond": "V–Cl", "length_Å": 2.529, "order": 0.36}], "forming": [{"bond": "Cl–H", "length_Å": 1.449, "order": 0.59}, {"bond": "V–F", "length_Å": 1.918, "order": 0.41}], "moving_hydrogen's_intrinsic_charge_e": 0.33, "centre's_intrinsic_charge_e": 1.32, "atoms_Å": "V 0.000 0.000 0.000; O 0.967 -1.186 0.016; Cl -0.870 -0.010 -1.957; Cl 0.803 1.225 2.061; Cl -1.694 -0.602 1.168; F 1.011 1.563 -0.461; H 1.172 1.755 0.764"}}, "rates": {"method": "Transition-state theory for this one path, with no tunnelling or recrossing, for a free precursor molecule in 100 Pa of the co-reactant. It's capped where the step or its reverse would outrun the collisions of hard spheres 5 Å across. Where the two bind by over about 90 kJ/mol, most of the precursor can be held as their complex, and reacts more slowly than this. It's the forward rate alone, in the high-pressure limit, so a small molecule at a reactor's pressure can be far slower, and a surface far faster. The rates aren't checked against measurements, and an error of 10 kJ/mol changes one 8-fold at 300 °C. The methods share their entropies, whose error can be tenfold too, and isn't in the spread.", "200 °C": {"log10_of_the_rate_per_s": {"ωB97M-V": -2.2, "PBE0-D3(BJ)": -1.9, "r²SCAN-D4": -0.4, "ωB97M(2)": -2.2, "CCSD(T)": -2.8}, "spread_across_methods_in_powers_of_ten": 2.4, "in_ωB97M-V": {"set_by": "the saddle", "ΔH_kJ_per_mol": 45, "log10_of_the_prefactor_of_exp(−ΔH/RT)_per_s": 2.8}}, "300 °C": {"log10_of_the_rate_per_s": {"ωB97M-V": -1.2, "PBE0-D3(BJ)": -1.0, "r²SCAN-D4": 0.2, "ωB97M(2)": -1.2, "CCSD(T)": -1.8}, "spread_across_methods_in_powers_of_ten": 2.0, "in_ωB97M-V": {"set_by": "the saddle", "ΔH_kJ_per_mol": 45, "log10_of_the_prefactor_of_exp(−ΔH/RT)_per_s": 2.9}}, "400 °C": {"log10_of_the_rate_per_s": {"ωB97M-V": -0.6, "PBE0-D3(BJ)": -0.4, "r²SCAN-D4": 0.6, "ωB97M(2)": -0.6, "CCSD(T)": -1.0}, "spread_across_methods_in_powers_of_ten": 1.7, "in_ωB97M-V": {"set_by": "the saddle", "ΔH_kJ_per_mol": 45, "log10_of_the_prefactor_of_exp(−ΔH/RT)_per_s": 2.9}}}, "species": [{"species": "VOCl3", "name": "trichlorooxovanadium", "formula": "Cl3OV", "spin": "singlet", "starts_relaxed": {"by the learned potential": 16, "by DFT, until clearly higher": 3}, "in_PBE0-D3(BJ)": {"bonds_to_the_centre": [{"ligand": "O", "count": 1, "distances_Å": {"V–O": 1.538}, "bond_order": 2.14, "relaxed_force_constant_N_per_m": 937, "ligand's_intrinsic_charge_e": -0.35}, {"ligand": "Cl", "count": 3, "distances_Å": {"V–Cl": 2.127}, "bond_order": 0.99, "relaxed_force_constant_N_per_m": 281, "ligand's_intrinsic_charge_e": -0.29}], "angles_degrees": {"Cl–V–Cl": [111], "Cl–V–O": [108]}, "centre's_charge_e": {"intrinsic": 1.22, "Bader": 2.04}, "dipole_moment_D": 0.58, "highest_filled_level_eV": -9.7, "orbital_gap_eV": 5.36, "zero_point_energy_kJ_per_mol": 21.3, "entropy_at_298_K_J_per_mol_K": 342, "strongest_harmonic_infrared_bands_[cm⁻¹,km/mol]": [[424, 10], [523, 271], [1153, 155]], "atoms_Å": "V 0.000 0.000 0.000; O 0.363 -1.494 0.053; Cl 0.093 0.634 -2.029; Cl 1.406 1.069 1.187; Cl -1.968 0.236 0.773"}}, {"species": "HF", "name": "hydrogen fluoride", "formula": "HF", "smiles": "F", "spin": "singlet"}, {"species": "VOFCl2", "name": "dichlorofluorooxovanadium", "formula": "Cl2FOV", "spin": "singlet", "starts_relaxed": {"by the learned potential": 16, "by DFT, until clearly higher": 3}, "in_PBE0-D3(BJ)": {"bonds_to_the_centre": [{"ligand": "O", "count": 1, "distances_Å": {"V–O": 1.54}, "bond_order": 2.14, "relaxed_force_constant_N_per_m": 940, "ligand's_intrinsic_charge_e": -0.36}, {"ligand": "F", "count": 1, "distances_Å": {"V–F": 1.712}, "bond_order": 0.84, "relaxed_force_constant_N_per_m": 492, "ligand's_intrinsic_charge_e": -0.43}, {"ligand": "Cl", "count": 2, "distances_Å": {"V–Cl": 2.129}, "bond_order": 0.98, "relaxed_force_constant_N_per_m": 283, "ligand's_intrinsic_charge_e": -0.3}], "angles_degrees": {"Cl–V–Cl": [110], "Cl–V–F": [111], "Cl–V–O": [108], "F–V–O": [109]}, "centre's_charge_e": {"intrinsic": 1.39, "Bader": 2.17}, "dipole_moment_D": 0.64, "highest_filled_level_eV": -9.8, "orbital_gap_eV": 5.49, "zero_point_energy_kJ_per_mol": 23.9, "entropy_at_298_K_J_per_mol_K": 340, "strongest_harmonic_infrared_bands_[cm⁻¹,km/mol]": [[196, 1], [462, 29], [528, 157], [792, 165], [1157, 169]], "atoms_Å": "V 0.000 0.000 0.000; O -0.202 1.092 -1.067; F 0.881 0.667 1.308; Cl 1.074 -1.608 -0.892; Cl -1.919 -0.662 0.643"}}, {"species": "HCl", "name": "hydrogen chloride", "formula": "HCl", "smiles": "Cl", "spin": "singlet"}], "run_times": ["search over shapes, conformers and spins, with the learned potential OrbMol-v2, 4 runs (2 to 5 atoms): 9 to 15 s each on 4 vCPUs (AMD EPYC).", "PBE0-D3(BJ) relaxations and vibrations, in our DFT code, 4 runs (2 to 5 atoms): 4 to 310 s each on 4 vCPUs (AMD EPYC).", "single points in four functionals, with PBE0's charges and bond orders, in our DFT code, 5 runs (2 to 7 atoms): 8 to 125 s each on 4 vCPUs (AMD EPYC).", "CCSD(T) in a triple-zeta basis, and MP2 in a quadruple-zeta one, in our DFT code, 2 runs (5 atoms): 41 to 49 s each on 8 vCPUs (AMD EPYC).", "CCSD(T) in a triple-zeta basis, and MP2 in a quadruple-zeta one, in our DFT code, 2 runs (2 atoms): 3 s each on 4 vCPUs (AMD EPYC).", "search for the saddle point, with the learned potential OrbMol-v2 (7 atoms): 83 s on 4 vCPUs (AMD EPYC).", "PBE0-D3(BJ) saddle search and vibrations, in our DFT code (7 atoms): 738 s on 4 vCPUs (AMD EPYC).", "CCSD(T) in a triple-zeta basis, and MP2 in a quadruple-zeta one, in our DFT code (7 atoms): 47 s on 16 vCPUs (AMD EPYC)."]}